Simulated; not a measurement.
{"formula": "Ba2Pt4AgGe3", "space_group": "P-4m2", "property": "plasma frequency and Fermi velocity", "method": {"name": "r²SCAN", "program": "The DFT code and BoltzTraP2 26.3.1", "known_error": "In our tests on 28 metals, its plasma frequencies missed the measured ones by 13% in the median and were mostly too high, most of all in the magnets Fe and FeSn, at 1.7 and 2.6 times the measured."}, "notes": ["BoltzTraP2 interpolated the bands from 252 irreducible k-points. The sums over the Fermi surface are at 300 K, without spin–orbit coupling. The plasma frequency is Drude's, unscreened. All electrons are taken to have one mean free path λ, which isn't calculated. Correlations that make electrons heavier are left out."], "values": {"plasma_frequency_eV": 4.09, "rms_fermi_velocity_1e5_m_per_s": 5.24, "resistivity_times_mean_free_path_1e-16_ohm_m2": 16.0, "lowest_plasma_frequency_eV": 2.96, "highest_plasma_frequency_eV": 4.55, "resistivity_times_mean_free_path_along_best_axis_1e-16_ohm_m2": 12.8, "resistivity_times_mean_free_path_along_worst_axis_1e-16_ohm_m2": 32.3}, "structure": {"cell": {"a": 4.54, "c": 10.314}, "sites": [["Ba", "2g", 0, 0.5, 0.2531], ["Pt", "1a", 0, 0, 0], ["Pt", "1b", 0.5, 0.5, 0], ["Pt", "2g", 0, 0.5, 0.6406], ["Ag", "1c", 0.5, 0.5, 0.5], ["Ge", "1d", 0, 0, 0.5], ["Ge", "2g", 0, 0.5, 0.8846]], "relaxed_in": "r²SCAN", "starting_structure": "a calculated one from the Alexandria database"}, "ground_state": {"method": "r²SCAN", "program": "dft", "energy_above_hull_meV_per_atom": 71, "magnetic_order": "none"}, "notes_on_the_results": {"notes": ["The plasma frequency is 4.55 eV in the ab plane and 2.96 along c, with a root mean square of 4.09. On their own k-mesh, these sums have 0.50 states per eV and atom at the Fermi level.", "The resistivity times λ is 12.8 × 10⁻¹⁶ Ω m² in the ab plane and 32.3 along c, with a harmonic mean of 16.0."]}, "run_times": {"this_property": ["r²SCAN single point with band energies (10 atoms, 216 k-points, bands at 50 k-points): 57 s on 4 vCPUs (Intel Xeon).", "r²SCAN single point with band energies, 4 runs (10 atoms, 216 k-points): from 18 s (bands at 105 k-points) to 36 s (bands at 320 k-points) on 16 vCPUs (AMD EPYC), summing to 1.9 min.", "BoltzTraP2, band interpolation and Boltzmann transport, 3 runs (10 atoms, 7 bands): from 4 s (50 irreducible k-points) to 4 s (252 irreducible k-points) on 4 vCPUs (Intel Xeon), summing to 12 s.", "Together these used 36 vCPU-minutes."]}}